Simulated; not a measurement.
{"formula": "Na2O2·8H2O", "space_group": "C2/c", "property": "Bader charges", "method": {"name": "r²SCAN+rVV10, with Bader's analysis of the density", "program": "our DFT code", "known_error": "In our tests on over 100 crystals, our DFT code's and VASP's mean charges of an element differed by 0.01 e in the median, and by about 0.3 e at most, in perchlorates, where our DFT code's match a calculation with all the electrons."}, "notes": ["Sites are numbered by element in the order of the structure's list, and are given only where an element's atoms differ by 0.05 e or more.", "A Bader charge is not an oxidation state: in a salt it's usually smaller, and in an alloy it also counts how the atoms share the space.", "Our own script averages the atoms' charges, and gives any maximum of the density on a bond between two like atoms of a non-metal or metalloid to those atoms.", "The remaining notes are on the crystal's structure and ground state.", "The gap in r²SCAN+rVV10 is typically 20 to 30% too narrow, by our tests."], "values": {"mean_charges_e": {"Na": 0.89, "O": -1.17, "H": 0.62}, "charges_of_unlike_sites_e": {"O1": -0.72, "O2": -1.28, "O3": -1.31, "O4": -1.26, "O5": -1.29, "H1": 0.64, "H2": 0.61, "H3": 0.63, "H4": 0.64, "H5": 0.63, "H6": 0.58, "H7": 0.63, "H8": 0.62}, "mean_basin_volumes_Å3": {"Na": 8.3, "O": 17.4, "H": 1.8}}, "structure": {"cell": {"a": 14.143, "b": 6.391, "c": 11.007, "beta": 118.23}, "sites": [["Na", "8f", 0.2014, 0.0057, 0.432], ["O", "8f", 0.0192, 0.4772, 0.6983], ["O", "8f", 0.0419, 0.1623, 0.4164], ["O", "8f", 0.1118, 0.1264, 0.7043], ["O", "8f", 0.1449, 0.3035, 0.014], ["O", "8f", 0.2128, 0.3404, 0.3438], ["H", "8f", 0.0215, 0.3075, 0.3753], ["H", "8f", 0.0688, 0.174, 0.5157], ["H", "8f", 0.0542, 0.0202, 0.6655], ["H", "8f", 0.0766, 0.2616, 0.7087], ["H", "8f", 0.081, 0.3689, 0.9347], ["H", "8f", 0.1195, 0.2583, 0.0771], ["H", "8f", 0.1441, 0.4136, 0.2855], ["H", "8f", 0.2375, 0.1307, 0.6923]], "relaxed_in": "r²SCAN+rVV10", "starting_structure": "a measured one from the Crystallography Open Database"}, "ground_state": {"method": "r²SCAN+rVV10", "program": "our DFT code", "energy_above_hull_meV_per_atom": 16, "magnetic_order": "none"}, "notes_on_the_results": {"notes": ["The remaining notes are on the crystal's structure and ground state.", "Its volume ends 7% smaller than in the measured structure from which it began. The calculation leaves out thermal and zero-point expansion."]}, "run_times": {"this_property": ["Our DFT code, r²SCAN+rVV10 single point with Bader charges (56 atoms, 100 k-points): 22 s on 16 vCPUs (AMD EPYC)."]}}